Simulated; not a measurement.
{"formula": "Y3Co2Al5", "space_group": "P4/mbm", "property": "magnetic moments under pressure", "method": {"name": "r²SCAN, from cells of slightly less and more volume with the shape and atoms relaxed, at 0 K", "program": "dft", "known_error": "In our tests of r²SCAN on three strongly magnetic metals, the net moment's fall with pressure was within 12% of the measured one in two of them, but three times too small in YFe₂, and in 29 crystals whose d ln m/d ln V was 1 or more, another meta-GGA found no magnetic order in half, and typically differed by a factor of two in the rest."}, "notes": ["The remaining notes are on the crystal's structure and ground state.", "r²SCAN puts the magnetic metals Cr, Fe and Co too low in energy beside many of their compounds, so one that has been made can seem unstable, most of all where that element is among its competing phases.", "r²SCAN can give a metal moments that are too large, or that the real one lacks, and can choose the wrong order."], "caution": "Some of these results are doubtful; see the notes after them.", "values": {"log_moment_slope_with_log_volume": 6.07, "hydrostatic_bulk_modulus_GPa": 87.0}, "structure": {"cell": {"a": 9.589, "c": 4.039}, "sites": [["Y", "2a", 0, 0, 0], ["Y", "4g", 0.1767, 0.6767, 0], ["Co", "4g", 0.3842, 0.8842, 0], ["Al", "2c", 0, 0.5, 0.5], ["Al", "8j", 0.0684, 0.2313, 0.5]], "relaxed_in": "r²SCAN", "starting_structure": "a guess, made by putting other elements into another crystal's structure, and relaxing or resizing it with learned potentials"}, "ground_state": {"method": "r²SCAN", "program": "dft", "energy_above_hull_meV_per_atom": 11, "magnetic_order": "antiferromagnetic"}, "notes_on_the_results": {"notes": ["With 2% less and more volume (steps of 0.02 in ln V), and the shape and atoms relaxed, in the same magnetic order, the pressure changes by +1.81 and −1.67 GPa, which is a bulk modulus of 87.0 GPa. Each 1% of volume changes a by 0.40% and c by 0.21%.", "The integral of the spin density's size, which is 0.22 μB per atom, changes by −12.56% when squeezed and by +11.72% when stretched, so d ln m/d ln V is 6.07.", "Its elastic constants didn't settle whether the structure is mechanically stable, and these results are for it with its symmetry kept."]}, "run_times": {"this_property": ["r²SCAN relaxation in a fixed cell, 5 runs (20 atoms, 252 k-points, spin-polarised): from 47 s (2 steps) to 75 s (4 steps) on 16 vCPUs (AMD EPYC), summing to 4.7 min."]}}